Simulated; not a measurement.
{"formula": "Sc3InN", "space_group": "Pm-3m", "property": "plasma frequency and Fermi velocity", "method": {"name": "r²SCAN", "program": "The DFT code and BoltzTraP2 26.3.1", "known_error": "In our tests on 28 metals, its plasma frequencies missed the measured ones by 13% in the median and were mostly too high, most of all in the magnets Fe and FeSn, at 1.7 and 2.6 times the measured."}, "notes": ["BoltzTraP2 interpolated the bands from 110 irreducible k-points. The sums over the Fermi surface are at 300 K, without spin–orbit coupling. The plasma frequency is Drude's, unscreened. All electrons are taken to have one mean free path λ, which isn't calculated. Correlations that make electrons heavier are left out."], "values": {"plasma_frequency_eV": 2.96, "rms_fermi_velocity_1e5_m_per_s": 3.54, "resistivity_times_mean_free_path_1e-16_ohm_m2": 19.9}, "structure": {"cell": {"a": 4.455}, "sites": [["Sc", "3c", 0, 0.5, 0.5], ["In", "1a", 0, 0, 0], ["N", "1b", 0.5, 0.5, 0.5]], "relaxed_in": "r²SCAN", "starting_structure": "a measured one from the Crystallography Open Database"}, "ground_state": {"method": "r²SCAN", "program": "dft", "energy_above_hull_meV_per_atom": 0, "magnetic_order": "none"}, "run_times": {"this_property": ["r²SCAN single point with band energies, 3 runs (5 atoms, 500 k-points): from 4 s (bands at 44 k-points) to 11 s (bands at 320 k-points) on 4 vCPUs (AMD EPYC), summing to 20 s.", "BoltzTraP2, band interpolation and Boltzmann transport, 2 runs (5 atoms, 2 bands): 3 s (44 irreducible k-points) and 3 s (110 irreducible k-points) on 4 vCPUs (AMD EPYC).", "Together these used 1.7 vCPU-minutes."]}}